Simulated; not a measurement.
{"formula": "CoAs3", "space_group": "Im-3", "property": "the optical frequencies, with the atoms that move in each", "method": {"name": "lattice dynamics at Γ, starting from the crystal as relaxed in PBE+D3", "program": "our DFT code", "run_in": "PBE+D3", "as_run": ["Our DFT code calculated the vibrations at Γ by perturbation theory in PBE+D3, for the relaxed crystal."], "in_general": "The harmonic frequencies at the zone centre of the primitive cell are calculated in the ground state's own method and magnetic order, for a metal or an insulator. They leave out the longitudinal shift, anharmonicity and the rest of the zone, so they can't show that a crystal is stable. Against 15 or more crystals' measurements, r²SCAN's and HSE06's highest frequency was typically 2 or 3% off, more if soft. Our DFT code gives the force constants, or VASP the forces on displaced atoms, from which our own scripts take them. The scripts impose the crystal's symmetry and the acoustic sum rule, and find the modes."}, "notes": ["Our DFT code calculated the vibrations at Γ by perturbation theory in PBE+D3, for the relaxed crystal."], "structure": {"cell": {"a": 8.169}, "sites": [["Co", "8c", 0.25, 0.25, 0.25], ["As", "24g", 0, 0.1517, 0.3412]], "relaxed_in": "PBE+D3", "starting_structure": "a measured one from the Crystallography Open Database"}, "values": {"lowest_optical_vibration_at_Γ_in_cm⁻¹": 117, "highest_vibration_at_Γ_without_the_longitudinal_shift_in_cm⁻¹": 328}, "notes_on_the_results": {"notes": ["Optical vibrations at Γ in cm⁻¹, each with the element that has the largest share of its kinetic energy: 117 (×3, 97% As), 122 (×3, 100% As), 157 (64% As), 164 (×3, 84% As), 168 (×3, 100% As), 182 (×2, 63% As), 197 (×2, 100% As), 208 (×3, 91% As), 217 (100% As), 220 (×3, 100% As), 244 (×3, 66% As), 258 (×3, 100% As), 260 (100% As), 268 (×2, 100% As), 294 (×3, 78% Co), 304 (64% Co), 309 (×3, 65% Co), 320 (×2, 63% Co), 328 (×3, 74% Co).", "Each element's frequency in cm⁻¹, if one of its atoms moved in every primitive cell, all in step, with the other atoms held, as a root mean square over sites and directions: Co 279 and As 208. The root mean square of all the frequencies at Γ, with the three acoustic ones as zero, is 228 cm⁻¹."]}, "run_times": {"this_calculation": ["Our DFT code, PBE+D3 DFPT Γ-point phonons with their ground state (16 atoms, 7×7×7 k-mesh): 12 min on 16 vCPUs (AMD EPYC)."]}}